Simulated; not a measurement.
{"material": "amorphous SiO₂/largely crystalline HfO₂ with an oxide layer of 75% Eu and 25% Ga", "family": "dipole layers between amorphous silica and largely crystalline hafnia", "design": {"dopant": "Ga", "codopant": "Eu", "share": 75}, "added_cations_1e14_per_cm2": {"Eu": 5.44, "Ga": 1.81}, "method": "Learned potentials made this structure. NEP89 quenched the two films, and PET-MAD relaxed them, and then, with every mass set to 25 u, melted the middle of the stack at 5000 K, held it at 3200 K for 4.5 ps, cooled it to 1400 K in 9 ps and then to 100 K, and relaxed it. r²SCAN in VASP at 420 eV (PAW, Γ point, dipole correction) then relaxed it for up to 12 steps, towards 0.12 eV/Å. Atoms tagged 0 stayed where the potentials put them, and those tagged 2 moved as one body. A threshold shift is the vacuum step of a blank, which is the same stack with a layer of HfO₂, less this stack's. The learned potential is poor for open 4f shells, so it melted Y in place of Eu, and only the DFT relaxation tells the two apart. There Eu is trivalent, with its 4f electrons held in the core, so their levels are left out of the gap. Our DFT code has no PAW file of Eu, Gd or Yb with 4f in the core, so VASP calculated these cells. The undoped ones are our DFT code's.", "check_against_measurements": "This method missed its check: for six elements, differences between mean shifts were 0.32 V off, where 0.25 was allowed and predicting no change gives 0.44. That supports a large change's direction, and not its size. The other quantities are unchecked. No measured shift was compared for Eu. No measured shift was compared for Ga.", "limits": "There is no silicon channel, gate metal or fixed charge, and the layer was put at the interface by hand. The potentials have no explicit long-range electrostatics. PET-MAD's energies favour large dipoles more than r²SCAN's do, so it probably exaggerates differences between layers. The slab's free faces can set its gap. The melt's height is fixed by an assumed volume for each oxide, which the added thickness mostly repeats.", "note": "This is one small glass. Its step scatters from glass to glass by 0.6 to 1.2 V, depending on the layer, so only the mean of many is a prediction. A state's shares are of its weight inside VASP's PAW spheres, and another division would give other shares.", "zero_of_the_shifts": "The blank only adds HfO₂ to HfO₂, which should shift nothing, yet its vacuum step lies 0.26 ± 0.05 V from that of the stack with no layer, for an unknown cause. So the zero of these shifts is unsure by about that much, and those from the blank were mostly more negative than the measured ones.", "threshold_shift_of_all_cells_V": {"mean": -0.338, "standard_error": 0.074, "cells": 128, "mean_from_the_stack_with_no_layer": -0.073}, "r2SCAN": {"vacuum_step_hafnia_less_silica_eV": -1.838, "slab_gap_eV": 3.779, "highest_filled_state_shares": {"O": 0.94, "Si": 0.0, "Hf": 0.01, "Eu": 0.05, "Ga": 0.0}, "lowest_empty_state_shares": {"O": 0.14, "Si": 0.0, "Hf": 0.86, "Eu": 0.0, "Ga": 0.0}, "threshold_shift_V": 0.161, "largest_force_left_eV_per_angstrom": 0.527, "dopants": {"Eu": {"effective_coordination_number": 5.3, "oxygen_bond_angstrom": 2.314, "share_of_its_oxygens_on_Si": 0.3, "share_of_its_oxygens_on_Hf": 0.78}, "Ga": {"effective_coordination_number": 3.95, "oxygen_bond_angstrom": 1.853, "share_of_its_oxygens_on_Si": 0.25, "share_of_its_oxygens_on_Hf": 0.62}}, "Si_O_Si_bridges": 43, "oxygens_on_one_Si": 10, "O_O_bonds": 0}, "structure_from_the_learned_potentials": {"cell_angstrom": [10.5, 10.5, 29.0], "elements": "O O O O Si O O Si Si Si O O Si O O O O Si Si O O O O O Si Si O Si O O O O O Si Si Si O Si Si Si Si O O O O O O Si O O O O O O O O O O Si Si Si O O Si O O Si O O O Si O O O Hf O O Hf O O O Hf O O Hf O Hf Hf O O O O Hf Hf Hf O O O Hf Hf O O O O O O O Hf Hf Hf Hf O O Hf Hf O O O O Hf O O Hf Hf O Hf O Hf O O O Hf O O O O O O Hf O O O O O Eu Eu Ga O O O O O Eu Eu O O O O Eu Eu Ga O O O", "tags": "01001011111001110110111010011010100000000111001001101010000100000110111021211212122221222112111221122222221111111222111112112112121212122222121111111111111111111111", "positions_angstrom": [[6.782, 2.084, 7.463], [8.742, 8.168, 10.842], [2.41, 1.189, 8.261], [6.141, 0.869, 5.224], [10.201, 7.883, 11.532], [6.708, 7.78, 6.492], [5.175, 7.584, 12.177], [0.052, 0.54, 11.321], [10.21, 5.401, 9.787], [5.296, 8.511, 13.516], [4.16, 4.835, 13.568], [4.824, 8.987, 5.345], [7.979, 6.825, 6.91], [5.123, 2.663, 12.034], [4.357, 6.041, 10.079], [0.394, 6.785, 10.438], [10.348, 5.186, 8.145], [2.526, 0.427, 9.669], [8.109, 7.169, 9.755], [9.706, 1.882, 7.866], [1.402, 1.032, 10.625], [1.095, 9.318, 14.191], [8.617, 5.647, 10.026], [5.014, 4.557, 7.661], [4.843, 2.135, 10.474], [10.426, 5.354, 6.53], [1.465, 5.712, 6.078], [0.01, 3.427, 12.212], [2.222, 9.377, 9.267], [2.702, 5.34, 8.356], [0.085, 4.075, 10.704], [10.083, 3.88, 5.974], [10.342, 1.788, 12.379], [9.359, 0.531, 8.7], [7.016, 2.098, 5.85], [4.957, 0.007, 5.952], [5.346, 5.989, 5.402], [6.513, 0.741, 8.32], [1.21, 9.049, 7.984], [5.143, 7.518, 6.012], [9.977, 2.309, 6.319], [6.525, 7.203, 9.956], [2.732, 9.951, 16.008], [4.2, 2.426, 15.068], [9.336, 6.486, 6.035], [7.905, 10.429, 8.339], [3.864, 0.841, 10.458], [2.366, 6.455, 7.229], [0.948, 1.643, 5.984], [5.906, 7.645, 14.78], [6.141, 1.428, 9.77], [7.331, 5.355, 7.099], [0.227, 9.456, 11.647], [8.602, 1.874, 5.51], [4.191, 3.438, 9.747], [1.222, 7.476, 7.774], [6.362, 3.542, 5.45], [3.753, 7.246, 6.875], [2.174, 0.802, 6.665], [5.554, 6.521, 11.047], [5.979, 4.816, 6.38], [10.334, 9.829, 8.259], [5.356, 10.391, 7.549], [4.13, 4.898, 8.977], [1.809, 9.721, 6.636], [6.009, 9.9, 13.264], [5.418, 4.158, 12.826], [3.577, 0.885, 5.844], [9.337, 0.777, 10.279], [6.118, 5.169, 11.758], [2.611, 9.787, 14.402], [8.545, 7.534, 8.23], [7.651, 5.467, 21.95], [7.375, 4.588, 18.757], [2.399, 6.586, 22.247], [6.151, 0.025, 16.086], [9.714, 3.742, 18.75], [9.401, 1.334, 22.248], [0.649, 1.313, 18.043], [7.649, 7.993, 21.758], [9.09, 4.409, 15.929], [4.149, 4.002, 23.347], [4.141, 2.746, 21.763], [5.899, 7.959, 23.709], [2.399, 1.337, 22.248], [4.026, 6.983, 17.932], [5.901, 6.585, 22.241], [4.148, 9.252, 23.344], [2.402, 5.152, 23.776], [9.533, 9.196, 19.696], [2.887, 4.622, 16.533], [0.646, 7.992, 21.76], [7.915, 8.12, 19.658], [2.358, 2.422, 14.189], [4.014, 2.782, 19.679], [5.902, 5.151, 23.77], [0.647, 2.743, 21.765], [7.141, 9.393, 18.291], [6.029, 0.516, 17.961], [5.9, 1.335, 22.246], [9.4, 2.707, 23.718], [2.397, 7.959, 23.716], [5.899, 10.399, 23.773], [2.4, 10.401, 23.774], [4.149, 0.22, 21.954], [7.649, 2.743, 21.762], [2.14, 3.838, 19.301], [9.181, 5.462, 17.687], [7.866, 2.788, 19.54], [0.606, 2.497, 19.573], [3.965, 8.183, 19.668], [4.511, 9.878, 18.756], [9.372, 9.744, 16.012], [0.649, 9.248, 23.345], [7.65, 9.247, 23.343], [9.4, 10.398, 23.775], [1.721, 6.801, 15.311], [2.249, 9.187, 19.861], [5.887, 7.119, 20.002], [0.494, 8.432, 15.864], [9.332, 6.662, 20.032], [7.65, 0.218, 21.956], [2.474, 5.513, 18.315], [5.861, 5.812, 18.26], [9.399, 7.956, 23.713], [0.586, 7.981, 19.555], [2.436, 6.682, 20.08], [7.651, 4.001, 23.343], [5.93, 1.831, 19.981], [9.399, 5.15, 23.772], [1.013, 8.768, 17.735], [0.65, 4.0, 23.349], [2.474, 1.484, 20.093], [5.898, 2.71, 23.714], [4.386, 2.074, 17.788], [0.65, 0.216, 21.955], [0.652, 5.465, 21.956], [2.398, 2.71, 23.72], [9.402, 6.584, 22.243], [4.141, 7.995, 21.76], [9.366, 1.623, 20.215], [4.149, 5.469, 21.955], [7.7, 1.728, 17.892], [7.64, 6.932, 17.822], [7.548, 8.594, 16.16], [0.068, 5.677, 14.394], [8.238, 3.557, 14.477], [4.502, 4.625, 19.124], [3.694, 8.598, 13.964], [9.326, 4.141, 13.095], [2.893, 0.637, 13.533], [8.114, 1.798, 14.835], [3.89, 6.331, 15.175], [9.616, 1.362, 16.39], [9.506, 7.019, 15.947], [0.57, 6.154, 18.145], [1.352, 3.844, 13.063], [6.5, 3.647, 13.915], [2.405, 0.027, 18.055], [6.017, 1.278, 14.268], [4.369, 3.493, 16.52], [0.955, 2.114, 15.378], [10.158, 7.151, 12.947], [5.488, 4.992, 16.462]]}, "structure_after_r2SCAN": {"cell_angstrom": [10.5, 10.5, 29.0], "elements": "O O O O Si O O Si Si Si O O Si O O O O Si Si O O O O O Si Si O Si O O O O O Si Si Si O Si Si Si Si O O O O O O Si O O O O O O O O O O Si Si Si O O Si O O Si O O O Si O O O Hf O O Hf O O O Hf O O Hf O Hf Hf O O O O Hf Hf Hf O O O Hf Hf O O O O O O O Hf Hf Hf Hf O O Hf Hf O O O O Hf O O Hf Hf O Hf O Hf O O O Hf O O O O O O Hf O O O O O Eu Eu Ga O O O O O Eu Eu O O O O Eu Eu Ga O O O", "tags": "01001011111001110110111010011010100000000111001001101010000100000110111021211212122221222112111221122222221111111222111112112112121212122222121111111111111111111111", "positions_angstrom": [[6.782, 2.084, 7.463], [8.684, 8.063, 10.907], [2.41, 1.189, 8.261], [6.141, 0.869, 5.224], [10.175, 7.845, 11.56], [6.708, 7.78, 6.492], [5.277, 7.478, 12.224], [0.029, 0.519, 11.311], [10.19, 5.359, 9.774], [5.732, 8.5, 13.434], [4.242, 4.517, 13.542], [4.824, 8.987, 5.345], [7.979, 6.825, 6.91], [5.23, 2.569, 11.981], [4.319, 6.04, 10.091], [0.353, 6.733, 10.466], [10.348, 5.186, 8.145], [2.524, 0.406, 9.658], [8.099, 7.127, 9.744], [9.706, 1.882, 7.866], [1.39, 0.982, 10.609], [1.572, 9.121, 13.742], [8.589, 5.597, 9.991], [5.014, 4.557, 7.661], [4.85, 2.108, 10.429], [10.426, 5.354, 6.53], [1.465, 5.712, 6.078], [0.157, 3.381, 12.116], [2.241, 9.357, 9.253], [2.702, 5.34, 8.356], [0.079, 3.993, 10.594], [10.083, 3.88, 5.974], [10.352, 1.768, 12.366], [9.359, 0.531, 8.7], [7.016, 2.098, 5.85], [4.957, 0.007, 5.952], [5.346, 5.989, 5.402], [6.513, 0.741, 8.32], [1.21, 9.049, 7.984], [5.143, 7.518, 6.012], [9.977, 2.309, 6.319], [6.501, 7.172, 9.881], [2.692, 10.066, 15.719], [4.619, 2.228, 14.933], [9.336, 6.486, 6.035], [7.905, 10.429, 8.339], [3.866, 0.825, 10.434], [2.366, 6.455, 7.229], [0.948, 1.643, 5.984], [6.272, 7.561, 14.681], [6.152, 1.414, 9.758], [7.331, 5.355, 7.099], [0.138, 9.433, 11.588], [8.602, 1.874, 5.51], [4.202, 3.435, 9.752], [1.222, 7.476, 7.774], [6.362, 3.542, 5.45], [3.753, 7.246, 6.875], [2.174, 0.802, 6.665], [5.572, 6.484, 11.0], [5.979, 4.816, 6.38], [10.334, 9.829, 8.259], [5.356, 10.391, 7.549], [4.13, 4.898, 8.977], [1.809, 9.721, 6.636], [6.716, 9.696, 13.072], [5.572, 4.033, 12.731], [3.577, 0.885, 5.844], [9.318, 0.801, 10.274], [6.124, 5.101, 11.655], [2.905, 9.941, 14.1], [8.545, 7.534, 8.23], [8.138, 5.332, 21.726], [7.849, 4.502, 18.666], [2.886, 6.451, 22.023], [6.588, -0.079, 15.927], [10.174, 3.63, 18.564], [9.888, 1.2, 22.024], [1.149, 1.281, 17.829], [8.136, 7.858, 21.534], [9.362, 4.447, 15.871], [4.636, 3.868, 23.123], [4.628, 2.611, 21.54], [6.387, 7.824, 23.486], [2.886, 1.202, 22.024], [4.508, 6.841, 17.706], [6.388, 6.45, 22.018], [4.636, 9.117, 23.121], [2.889, 5.017, 23.553], [10.038, 9.025, 19.515], [3.377, 4.49, 16.376], [1.133, 7.858, 21.537], [8.385, 8.023, 19.446], [2.826, 2.699, 13.979], [4.485, 2.659, 19.489], [6.39, 5.016, 23.546], [1.135, 2.608, 21.542], [7.69, 9.34, 18.121], [6.521, 0.406, 17.794], [6.388, 1.2, 22.023], [9.887, 2.572, 23.494], [2.884, 7.824, 23.492], [6.387, 10.264, 23.549], [2.888, 10.266, 23.55], [4.636, 0.085, 21.73], [8.136, 2.608, 21.538], [2.635, 3.704, 19.147], [9.651, 5.438, 17.645], [8.345, 2.671, 19.344], [1.065, 2.409, 19.378], [4.466, 8.032, 19.459], [5.037, 9.7, 18.56], [9.915, 9.795, 15.69], [1.136, 9.113, 23.121], [8.137, 9.112, 23.119], [9.888, 10.263, 23.551], [2.192, 6.79, 15.134], [2.751, 9.021, 19.677], [6.36, 6.985, 19.808], [1.008, 8.507, 15.595], [9.776, 6.506, 19.755], [8.137, 0.083, 21.732], [2.975, 5.363, 18.162], [6.356, 5.669, 18.077], [9.886, 7.821, 23.489], [1.096, 7.842, 19.32], [2.947, 6.54, 19.885], [8.139, 3.866, 23.119], [6.409, 1.691, 19.801], [9.886, 5.015, 23.548], [1.504, 8.634, 17.53], [1.138, 3.865, 23.126], [2.944, 1.361, 19.902], [6.386, 2.576, 23.491], [4.845, 1.916, 17.637], [1.138, 0.082, 21.731], [1.139, 5.33, 21.732], [2.886, 2.575, 23.496], [9.889, 6.449, 22.019], [4.628, 7.86, 21.536], [9.849, 1.504, 20.004], [4.636, 5.334, 21.731], [8.136, 1.665, 17.695], [8.057, 6.845, 17.66], [8.094, 8.523, 15.934], [0.422, 5.617, 14.354], [8.445, 3.645, 14.441], [4.98, 4.492, 18.929], [4.248, 8.998, 13.95], [9.576, 4.172, 13.063], [3.037, 0.854, 13.312], [8.432, 1.859, 14.733], [4.314, 6.289, 15.112], [10.133, 1.468, 16.144], [10.04, 7.034, 15.965], [1.097, 5.99, 18.013], [1.609, 3.804, 12.732], [6.753, 3.641, 13.74], [2.883, -0.07, 17.9], [6.455, 1.15, 14.058], [4.861, 3.336, 16.34], [1.363, 2.589, 15.178], [10.204, 7.166, 13.008], [6.005, 4.816, 16.308]]}, "run_times": ["melt and quench of 2 cells with the learned potential PET-MAD, 64 runs (164 atoms): 2,820 to 4,438 s each on 4 vCPUs (AMD EPYC, Intel Xeon).", "r²SCAN relaxation in VASP, 128 runs (164 atoms): 998 to 4,667 s each on 16 vCPUs (AMD EPYC, Intel Xeon).", "HSE06 single point in VASP, 4 runs (164 atoms): 1,735 to 1,908 s each on 16 vCPUs (AMD EPYC, Intel Xeon)."]}